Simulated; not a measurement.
{"formula": "CuMg14ZnO16", "space_group": "Pmmm", "property": "relaxed structure and formation energy", "method": {"name": "r²SCAN", "program": "dft", "known_error": "On oxides and halides in our tests, it missed measured formation enthalpies by 0.07 eV per atom and volumes by 1% on average. Its competing phases and elements may have used any of our builds. Put on one zero, their energies agreed within 0.13 meV per atom in nine of ten, but about one magnetic run in fifty ended in another state."}, "notes": ["A learned potential took the relaxation's first steps, and DFT finished it. No distortion of lower symmetry was looked for, except any that an order of spins or orbitals brings, so the crystal may be unstable against one.", "The hull is built from a list of measured and predicted phases of these elements, in the same method. Most of those were relaxed by a learned potential and then loosely by DFT, which in a few left the potential's cell as it was.", "In our tests the cohesive energies of 22 transition metals missed by 0.4 eV per atom on average, and a compound carries its elements' errors in proportion.", "A label such as Mg1 counts that element's sites, in the structure's order.", "The formation energy is relative to fcc Cu, hcp Mg, hcp Zn and O₂ molecules.", "The relaxed crystal is itself among the listed phases, one from the Materials Project.", "r²SCAN can choose the wrong magnetic order, or give one to a crystal that really has none."], "caution": "Some of these results are doubtful; see the notes after them.", "structure": {"cell": {"a": 4.199, "b": 8.372, "c": 8.491}, "sites": [["Cu", "1a", 0, 0, 0], ["Mg", "1c", 0, 0, 0.5], ["Mg", "1g", 0, 0.5, 0.5], ["Mg", "2o", 0.5, 0.2474, 0], ["Mg", "2p", 0.5, 0.2498, 0.5], ["Mg", "2s", 0.5, 0, 0.251], ["Mg", "2t", 0.5, 0.5, 0.2497], ["Mg", "4u", 0, 0.2474, 0.2508], ["Zn", "1e", 0, 0.5, 0], ["O", "1b", 0.5, 0, 0], ["O", "1d", 0.5, 0, 0.5], ["O", "1f", 0.5, 0.5, 0], ["O", "1h", 0.5, 0.5, 0.5], ["O", "2m", 0, 0.2416, 0], ["O", "2n", 0, 0.2526, 0.5], ["O", "2q", 0, 0, 0.261], ["O", "2r", 0, 0.5, 0.2496], ["O", "4v", 0.5, 0.2503, 0.2486]], "relaxed_in": "r²SCAN", "before_relaxation": {"source": "a calculated one from the Materials Project", "space_group": "Pmmm", "cell": {"a": 4.251, "b": 8.529, "c": 8.54}, "sites": [["Cu", "1a", 0, 0, 0], ["Mg", "1c", 0, 0, 0.5], ["Mg", "1g", 0, 0.5, 0.5], ["Mg", "2o", 0.5, 0.2493, 0], ["Mg", "2p", 0.5, 0.25, 0.5], ["Mg", "2s", 0.5, 0, 0.2491], ["Mg", "2t", 0.5, 0.5, 0.2498], ["Mg", "4u", 0, 0.2494, 0.2492], ["Zn", "1e", 0, 0.5, 0], ["O", "1b", 0.5, 0, 0], ["O", "1d", 0.5, 0, 0.5], ["O", "1f", 0.5, 0.5, 0], ["O", "1h", 0.5, 0.5, 0.5], ["O", "2m", 0, 0.2511, 0], ["O", "2n", 0, 0.2499, 0.5], ["O", "2q", 0, 0, 0.2536], ["O", "2r", 0, 0.5, 0.2534], ["O", "4v", 0.5, 0.2499, 0.2491]]}}, "values": {"formation_energy_eV_per_atom": -2.732, "energy_above_hull_meV_per_atom": 20, "cohesive_energy_eV_per_atom": 5.07, "band_gap_eV": 0.54, "density_g_per_cm3": 4.03, "volume_Å3_per_atom": 9.33, "magnetic_order": "antiferromagnetic", "kind_of_order_is_decided_in_this_method": true, "net_moment_μB_per_formula_unit": 0.0, "dimensions_of_bonding": 3, "is_polar": false, "nearest_neighbours_Å": {"Cu–O": 2.02, "Mg–O": 2.03, "Zn–O": 2.1}, "neighbours": {"Cu": "6 O (2 at 2.02, 2 at 2.10 and 2 at 2.22 Å) [CuO₆ octahedron]", "Mg1, Mg2, Mg3, Mg6 and Mg7": "6 O at 2.03 to 2.13 Å [MgO₆ octahedron]", "Mg4 and Mg5": "6 O at 2.09 to 2.13 Å [MgO₆ octahedron]", "Zn": "6 O (2 at 2.10, 2 at 2.12 and 2 at 2.16 Å) [ZnO₆ octahedron]", "O1": "4 Mg (2 at 2.07 and 2 at 2.13 Å) and 2 Cu at 2.10 Å", "O2, O4, O6 and O9": "6 Mg at 2.07 to 2.13 Å", "O3": "2 Zn at 2.10 Å and 4 Mg (2 at 2.11 and 2 at 2.12 Å)", "O5": "1 Cu at 2.02 Å, 4 Mg (2 at 2.10 and 2 at 2.13 Å) and 1 Zn at 2.16 Å", "O7": "5 Mg (1 at 2.03, 2 at 2.07 and 2 at 2.10 Å) and 1 Cu at 2.22 Å", "O8": "5 Mg (2 at 2.10, 2 at 2.12 and 1 at 2.13 Å) and 1 Zn at 2.12 Å"}, "shortest_distances_of_other_pairs_Å": {"Mg–Mg": 2.95, "Cu–Mg": 2.95, "Mg–Zn": 2.98}, "lowest_mixture_of_other_formulas": [{"formula": "MgO", "space_group": "Fm-3m", "share_of_atoms": 0.875, "formation_energy_eV_per_atom": -2.973, "structure_is_from": "the Materials Project"}, {"formula": "CuO", "space_group": "C2/c", "share_of_atoms": 0.062, "formation_energy_eV_per_atom": -0.771, "structure_is_from": "the Materials Project"}, {"formula": "ZnO", "space_group": "P6_3mc", "share_of_atoms": 0.062, "formation_energy_eV_per_atom": -1.636, "structure_is_from": "the Materials Project"}], "energy_above_that_mixture_meV_per_atom": 20}, "notes_on_the_results": {"notes": ["Through its 6 O, Cu shares edges with 12 Mg, and corners with 2 Cu (Cu–O–Cu 180°), 2 Mg and 2 Zn. Through its 6 O, each Mg shares edges with 0 to 2 Cu, 8 to 12 Mg and 0 to 2 Zn, and corners with 0 to 2 Cu, 4 to 6 Mg (Mg–O–Mg 175 to 180°) and 0 to 2 Zn. Through its 6 O, Zn shares edges with 12 Mg, and corners with 2 Cu, 2 Mg and 2 Zn (Zn–O–Zn 180°).", "Another structure of this formula, one from the Materials Project in space group P4/mmm, lies 3 meV per atom above the crystal, which counts as a tie, and has nearly the same volume.", "Whether the band gap is direct is left open, since the calculated cell, of 64 atoms, is nearly 32 copies of a smaller one, whose bands it folds together.", "Without a U, the gap in r²SCAN of a compound with moments on an open d shell can be several times too narrow."]}, "run_times": {"relaxation_and_ground_state": ["The learned potential PET-MAD, first guess at the structure, which DFT may not use (32 atoms): 16 s on 4 vCPUs (Intel Xeon).", "r²SCAN single point, 2 runs (32 atoms): 19 s (90 k-points, light settings) and 30 s (32 k-points, spin-polarised) on 4 vCPUs (AMD EPYC).", "r²SCAN single point, 16 runs (spin-polarised): from 10 s (32 atoms, 90 k-points, light settings) to 77 s (64 atoms, 360 k-points) on 16 vCPUs (AMD EPYC), summing to 7.0 min.", "r²SCAN relaxation, 2 runs (spin-polarised): 46 s (64 atoms, 32 k-points, 7 steps) and 52 s (32 atoms, 160 k-points, 8 steps) on 16 vCPUs (AMD EPYC).", "r²SCAN single point with band energies, 2 runs (64 atoms, 360 k-points, spin-polarised): 1.9 min (bands at 18 k-points) and 2.3 min (bands at 59 k-points) on 16 vCPUs (AMD EPYC).", "Together these used 3.5 vCPU-hours."]}}